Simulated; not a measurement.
{"formula": "KF", "space_group": "Fm-3m", "property": "the elastic constants, and the bulk, shear and Young's moduli", "method": {"name": "small strains, starting from the crystal as relaxed in revTPSS", "program": "VASP 6.6.1", "run_in": "revTPSS", "as_run": ["VASP strained the relaxed crystal, in revTPSS."], "in_general": "The cell is strained slightly along each independent direction, its atoms are relaxed, and the elastic constants are read from the stresses, in the ground state's own method and magnetic order. The moduli are Hill's means for a dense polycrystal at 0 K. They say how a perfect crystal gives at first, and nothing of when it yields or breaks. Our DFT code, VASP or ABINIT gives the forces and stresses, and our own scripts fit the constants to them. Outside our DFT code they also relax the atoms, and they correct VASP's stress for its cutoff."}, "notes": ["VASP strained the relaxed crystal, in revTPSS."], "values": {"bulk_modulus_in_GPa": 29, "shear_modulus_in_GPa": 17, "Young's_modulus_in_GPa": 42}, "structure": {"cell": {"a": 5.39}, "sites": [["K", "4a", 0, 0, 0], ["F", "4b", 0.5, 0.5, 0.5]], "relaxed_in": "revTPSS", "starting_structure": "a measured one from the Crystallography Open Database"}, "notes_on_the_results": {"notes": ["Elastic constants in GPa (atoms relaxed under strains of about 1%): C₁₁ = 58.9, C₁₂ = 13.4, C₄₄ = 13.5.", "A polycrystal, by Hill's mean: bulk modulus 28.6 GPa, shear modulus 16.7 GPa, Young's modulus 41.9 GPa, Poisson's ratio 0.26."]}, "run_times": {"this_calculation": ["The learned potential PET-OMat, finite-difference Hessian to precondition DFT's relaxation, 2 runs (2 atoms): 1 s each on 4 vCPUs (AMD EPYC).", "VASP, revTPSS relaxation in a fixed cell for the elastic constants, 2 runs (2 atoms, 432 k-points, 1 step): 27 to 28 s each on 4 vCPUs (AMD EPYC).", "Together these used 3.8 vCPU-minutes."]}}